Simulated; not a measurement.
{"formula": "Ba3CaP2N6", "space_group": "P-3m1", "property": "effective masses", "method": {"name": "r²SCAN without spin–orbit coupling or phonons, as the bare bands' conductivity masses, averaged over each edge's carriers at 300 K", "program": "The DFT code and BoltzTraP2 26.3.1"}, "notes": ["A carrier's mass is the harmonic mean over directions.", "The distance to the next band is the least at one k-point, among the states within 0.1 eV of the edge."], "caution": "Some of these results are doubtful; see the notes after them.", "values": {"electron_mass_mₑ": 0.46, "electron_masses_by_direction_mₑ": {"in the ab plane": 0.78, "along c": 0.25}, "electron_density_of_states_mass_mₑ": 0.52, "effective_density_of_conduction_states_at_300_K_per_cm3": 9.4e+18, "conduction_bottom_at": "Γ", "distance_to_the_next_conduction_band_eV": 1.62, "hole_mass_mₑ": 1.0, "hole_masses_by_direction_mₑ": {"in the ab plane": 0.69, "along c": 13}, "hole_density_of_states_mass_mₑ": 1.6, "effective_density_of_valence_states_at_300_K_per_cm3": 5.1e+19, "valence_top_at": "Γ", "distance_to_the_next_valence_band_eV": 0.13}, "structure": {"cell": {"a": 6.016, "c": 7.091}, "sites": [["Ba", "1a", 0, 0, 0], ["Ba", "2d", "1/3", "2/3", 0.2985], ["Ca", "1b", 0, 0, 0.5], ["P", "2d", "1/3", "2/3", 0.7315], ["N", "6i", 0.182, 0.818, 0.7205]], "relaxed_in": "r²SCAN", "starting_structure": "a calculated one from the Alexandria database"}, "ground_state": {"method": "r²SCAN", "program": "dft", "energy_above_hull_meV_per_atom": 61, "magnetic_order": "none"}, "notes_on_the_results": {"notes": ["The gap of these bands, 0.93 eV, is well under HSE06's with spin–orbit coupling, 1.65, so a light band's mass is probably too light.", "The remaining notes are on the crystal's structure and ground state.", "At its size, the gap in r²SCAN is typically 20 to 40% too narrow, by our tests, and can be under half the real one."], "on_the_method": {"known_error": "These bands' gap is far from HSE06's, which our tests don't cover, and a light band's mass can then be off by a factor of two or more."}}, "run_times": {"this_property": ["r²SCAN single point with band energies, 2 runs (12 atoms, 5×5×5 k-mesh): 14 s (bands at 38 k-points) and 19 s (bands at 67 k-points) on 4 vCPUs (AMD EPYC).", "r²SCAN single point with band energies, 4 runs (12 atoms, 5×5×5 k-mesh): from 8 s (bands at 183 k-points) to 11 s (bands at 320 k-points) on 16 vCPUs (AMD EPYC), summing to 41 s.", "BoltzTraP2, band interpolation and Boltzmann transport (12 atoms, 3 bands, 359 irreducible k-points): 13 s on 4 vCPUs (AMD EPYC).", "Together these used 14 vCPU-minutes."]}}